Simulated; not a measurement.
{"material": "amorphous Si₈₅Sr₁₅ oxide", "family": "silicate glasses and oxynitrides", "design": {"base": "Si", "second": "Sr", "second_percent": 15, "third": null, "third_percent": 0, "fourth": null, "fourth_percent": 0, "nitrogen": 0}, "nominal_atomic_percent": {"O": 64.91, "Si": 29.82, "Sr": 5.26}, "method": "The learned potential PET-MAD-S 1.6 cooled 6 melts of about 101 atoms (starting temperature 4200 to 4400 K) at 91 to 96 K/ps, with its pressure corrected to DFT's, to 45% of their starting temperature, and then to 300 K in a few ps. r²SCAN+rVV10 then relaxed each glass's atoms and volume at 0 K. Springs kept the hot anions from pairing. So fast a quench leaves more disorder than a real glass has, and the composition may really crystallise or unmix. VASP then calculated the cells in r²SCAN+rVV10 at one k-point, without spin. A cell counts as relaxed if no force is over 0.15 eV/Å. A learned potential proposes how the ions follow a strain or a field, and directions in which it slides are pinned. That can leave one cell's modulus a fifth too high. The moduli are Voigt's averages, an upper bound. Neighbours are counted within 1.32 times the cation's usual distance to its three nearest anions, and their means are over the cations. The mean bond length averages each kind of bond's median. The formation energy is from the elements' crystals and molecules, whose runs had their own cutoff and k-meshes, with no correction. The electrons' responses are plain r²SCAN's. The spectrum is of independent electrons on a finer mesh, with the empty bands raised by HSE06's shift. Tauc's line is fitted where α is 30,000 to 200,000 per cm, and no gap is given where it ends well below the cells' lowest transitions. The index is at 633 nm, from ε∞ in a finite field, with that spectrum's dispersion.", "check_against_measurements": {"summary": "Against measurements on dense films and bulk glasses of oxides and oxynitrides, this method's mean error, and its root-mean-square error in a change, were: density 1% low and 5% (45 cases); Young's modulus 18% low and 21% (29 cases); index 1% high and 3% (34 cases); dielectric constant κ 3% low and 37% (76 cases); Tauc gap 13% low and 23% (31 cases, and 1 with no value). Over amorphous materials of all sorts, they were 1% high and 2% for 50 bond lengths, and 1% high and 13% for 53 coordination numbers. No formation energy or thermal conductivity was compared.", "properties": {"density": {"bar": "met", "least_change_taken_as_resolved": "12%"}, "Young's modulus": {"bar": "missed, with an error in a change of 21% (23% among films), against a bar of 11% and 64% for predicting no change", "least_change_taken_as_resolved": "26%"}, "refractive index": {"bar": "missed, with an error in a change of 4.1% among films, against a bar of 3.5% and 19% for predicting no change", "least_change_taken_as_resolved": "7%"}, "dielectric constant κ": {"bar": "missed, with an error in a change of 37% (45% among films), against a bar of 15% and 90% for predicting no change", "least_change_taken_as_resolved": "57%"}, "Tauc gap": {"bar": "missed, with an error in a change of 23%, against a bar of 9% and 39% for predicting no change", "least_change_taken_as_resolved": "26%"}, "mean bond length": {"bar": "missed, with an error in a change of 2.7% among films, against a bar of 2% and 22% for predicting no change", "least_change_taken_as_resolved": "4%"}, "mean coordination number": {"bar": "missed, with an error in a change of 13% (15% among films), against a bar of 10% and 69% for predicting no change", "least_change_taken_as_resolved": "17%"}}}, "density_g_per_cm3": {"mean": 2.667, "standard_error": 0.013, "cells": 6}, "youngs_modulus_gpa": {"mean": 63.145, "standard_error": 3.415, "cells": 6}, "refractive_index": {"mean": 1.528, "standard_error": 0.001, "cells": 4}, "static_dielectric_constant": {"mean": 5.686, "standard_error": 0.113, "cells": 4}, "tauc_gap_ev": {"mean": 6.894, "standard_error": 0.069, "cells": 4}, "mean_coordination": {"mean": 4.387, "standard_error": 0.053, "cells": 6}, "mean_bond_length_angstrom": {"mean": 1.848, "standard_error": 0.014, "cells": 6}, "formation_energy_ev_per_atom": {"mean": -3.037, "standard_error": 0.005, "cells": 6}, "reuss_lower_bound_on_youngs_modulus_gpa": 56.576, "neighbours": {"O": {"Si": {"number": 1.847, "median_distance_angstrom": 1.624}, "Sr": {"number": 0.526, "median_distance_angstrom": 2.637}}, "Si": {"O": {"number": 4.022, "median_distance_angstrom": 1.624}}, "Sr": {"O": {"number": 6.438, "median_distance_angstrom": 2.637}}}, "spectrum": {"note": "Near and below the gap it includes the defect states that so fast a quench leaves.", "photon_energy_ev": [5.9, 6.4, 6.9, 7.4, 7.9, 8.4, 8.9, 9.4, 9.9], "epsilon_2": [0.003, 0.019, 0.052, 0.098, 0.179, 0.331, 0.575, 0.903, 1.229]}, "notes_on_the_results": {"remarks": ["HSE06's highest filled and lowest empty levels at Γ, which may be a defect's, lie 5.75, 5.46, 5.41, 5.83 eV apart in the cells. It puts the six levels on each side of the gap 1.11 eV further apart, on average, than r²SCAN does.", "Tauc's line is fitted to the cells' mean r²SCAN spectrum of independent electrons, raised by that much, where α is 30,000 to 200,000 cm⁻¹. α first reaches 10,000 cm⁻¹ at 6.90 eV and 100,000 cm⁻¹ at 8.60 eV.", "The cells' own indices are 1.529, 1.529, 1.526, 1.529, and those cells' mean density is 2.686 g/cm³."]}, "run_times": ["melt and quench on the learned potential PET-MAD-S 1.6 (with VASP's single points, to correct its pressure), 6 runs (100 to 102 atoms): 4,332 to 8,133 s each on 4 vCPUs (AMD EPYC, Intel Xeon).", "r²SCAN+rVV10 relaxation in VASP, 6 runs (100 to 102 atoms): 266 to 2,433 s each on 16 vCPUs (AMD EPYC, Intel Xeon).", "r²SCAN response to a field in VASP, 4 runs (100 to 102 atoms): 1,033 to 1,884 s each on 16 vCPUs (AMD EPYC).", "r²SCAN+rVV10 force constants in VASP, 4 runs (100 to 102 atoms): 452 to 1,139 s each on 16 vCPUs (AMD EPYC).", "r²SCAN+rVV10 elastic constants in VASP, 6 runs (100 to 102 atoms): 697 to 1,323 s each on 16 vCPUs (AMD EPYC, Intel Xeon).", "HSE06 levels in VASP, 4 runs (100 to 102 atoms): 148 to 226 s each on 16 vCPUs (AMD EPYC).", "r²SCAN optical spectrum in VASP, 4 runs (100 to 102 atoms): 473 to 720 s each on 16 vCPUs (AMD EPYC, Intel Xeon)."]}